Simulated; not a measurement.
{"step": "NbH(Cp)* → NbH* + (Cp)*", "abbreviations": {"Cp": "cyclopentadienyl, C5H5"}, "face": "NbSi₂(10-12)", "about": "Part of a network of reactions for the thermal atomic layer deposition of NbSi2 on itself. The slab was cut from the crystal at rev-vdW-DF2's lattice (a = 4.810, c = 6.607 Å), and is 7.6 Å thick, with its lowest 52% of atoms held and Si outermost. In rev-vdW-DF2 it had the lowest surface energy, by only 1 to 3%, of 24 endings of 6 low-index faces that aren't polar, each in its smallest cell, at chemical potentials midway between those of the film's equilibria with its two neighbouring solids. In rev-vdW-DF2's tests of this slab with Cl, CO and an adatom, a finer k-mesh than the energies' moved an energy of adsorption by up to 0.006 eV (0.5%), a wider cell (where the site was the same) by 0.01 eV (1.0%), and more held layers by 0.03 eV (2.5%), where the percentages are of those energies' mean size.", "method": "Plane-wave PAW DFT in our DFT code. rev-vdW-DF2 made the structures and vibrations, from starts that learned potentials proposed, and r²SCAN+rVV10, optB88-vdW and RPBE are single points on those structures. optB88-vdW is close kin to rev-vdW-DF2, so their agreement shows little, and RPBE has no dispersion, so it binds large fragments too weakly. A star marks what is adsorbed. Each fragment is alone in its cell on a clean face, where a film that grows is crowded and rough. Energies are electronic, with no zero-point energy unless they say so. The slab is Nb27Si60, with its lowest 45 atoms held, in a cell of 1.53 nm² by 25 Å, with a dipole correction. Its k-mesh is 2×2 shifted for structures and 3×3 shifted for energies, which are extrapolated from a Gaussian smearing of 0.2 eV. Each energy had a search for lower electronic states. rev-vdW-DF2's also tested for a magnet, and the other methods have spin only where it found one. Wavenumbers are with the slab held still, so by the reduced mass the stretch of a bond to one of its atoms is too low, by up to about half where that atom is much the lighter. Reactants and products are each at their lowest found, and apart, from runs that aren't among those timed here. Atoms count as bonded within 1.22 times the sum of their covalent radii plus 0.1 Å, and hollows of different stacking aren't told apart.", "search": "The learned potential PET-MAD began 64 scans, and refined the lowest, which it also tried at 24 other places. Another learned potential climbed from 32 copies of the lowest tops. DFT tried 2 of the lowest paths, and a lower one may exist. Moves between sites and conformers are taken to be faster than the step. One calculator jumped between all these structures, which is the likely cause of any warning on its trajectory's energy.", "known_errors": ["Against 15 barriers of small molecules on Ru, Rh, Ir and NiAl, derived from measurements (three are those of functionals that match molecular beams, one of them RPBE), the mean absolute error was 0.41 eV (46% of the mean size) in rev-vdW-DF2, 0.50 (55%) in r²SCAN+rVV10, 0.35 (39%) in optB88-vdW and 0.16 (18%) in RPBE. On average rev-vdW-DF2 put the 7 from the gas 0.56 eV (77%) too low, the 5 splittings on the surface 0.29 eV (31%) too low and the 3 recombinations 0.28 eV (22%) too high. In rev-vdW-DF2, 29 differences between them of over 0.2 eV (0.87 on average) were 58% off, and 86% had the right sign. So rev-vdW-DF2 missed our pass mark (0.2 eV and 25%, with differences under 50% off and 85% right in sign). RPBE met it. Trends between faces are barely tested. No measured case had a halogen, a precursor or a large ligand, or was on Mo or a silicide.", "In all 26 whole reactions that were checked against tabulated enthalpies (of metal halides, carbonyls and RuO₄), all four methods put the way from the gaseous precursor to the film too far uphill, by a mean 1.6 to 1.9 eV a molecule (47% to 57% of the mean size). Their spread doesn't show this error, and how it's shared among the steps is unknown.", "A random 162 steps were searched again on PET-MAD alone, about three times as hard and from another seed. In rev-vdW-DF2 its top was over 0.1 eV lower (about 14% of a typical barrier) in 24, and that much higher in 11. Only 10 of the lower ones were converged saddles that lead to the products, and those were at most 0.5 eV lower.", "As a test of the program alone, VASP made r²SCAN+rVV10 single points on the same structures for 1099 steps of smaller fragments without spin. Its barriers differed from our DFT code's by a mean 0.004 eV (0.6% of their mean size), and by at most 0.03."], "outcome": "On the lowest proposed path DFT found no saddle, and its products relaxed straight back to the reactants. The path may rise further, so the barrier is a lower bound for it. The top is no stationary point: DFT relaxed it with its reacting coordinates held where PET-MAD's path was highest, and with springs on any other bond within the adsorbate that was about to part.", "top_above_the_reactants_eV": {"rev-vdW-DF2": 2.57, "r²SCAN+rVV10": 2.7, "optB88-vdW": 2.57, "RPBE": 2.83, "range": "0.26 eV, 10% of their mean size (0.13 eV without RPBE)"}, "reaction_energy_eV": {"rev-vdW-DF2": 2.14, "r²SCAN+rVV10": 2.25, "optB88-vdW": 2.11, "RPBE": 2.4, "range": "0.29 eV, 13% of their mean size (0.14 eV without RPBE)", "signs": "agree"}, "rates": {"about": "By transition-state theory, at kT/h over the highest in free energy of the top and the two sides, with no tunnelling, diffusion or count of equivalent paths. Where two fragments meet, a constant is per site, and is to be multiplied by both coverages. The adsorbate's atoms vibrate harmonically on a rigid slab, with imaginary modes and those under 50 cm⁻¹ raised to that, which understates the entropy of what is loosely bound.", "°C": [200, 300, 400], "forward": {"rev-vdW-DF2_zero_point_change_to_the_top_eV": -0.09, "rev-vdW-DF2_prefactor_over_the_top_at_300_°C_per_s": "1.7e+12", "log10_rate_constant_per_s": {"rev-vdW-DF2": [-14.2, -9.5, -6.2], "r²SCAN+rVV10": [-15.6, -10.7, -7.3], "optB88-vdW": [-14.2, -9.6, -6.3], "RPBE": [-17.0, -11.9, -8.2], "range": [2.8, 2.4, 2.0], "range_without_RPBE": [1.4, 1.2, 1.1]}}, "backward": {"rev-vdW-DF2_zero_point_change_to_the_top_eV": -0.01, "rev-vdW-DF2_prefactor_over_the_top_at_300_°C_per_s": "1.7e+12", "log10_rate_constant_per_s": {"rev-vdW-DF2": [7.8, 8.6, 9.1], "r²SCAN+rVV10": [7.6, 8.4, 9.0], "optB88-vdW": [7.4, 8.2, 8.8], "RPBE": [7.8, 8.6, 9.1], "range": [0.4, 0.4, 0.3], "range_without_RPBE": [0.4, 0.4, 0.3]}}}, "in_rev-vdW-DF2": {"apart": {"NbH(Cp)*": "Nb to 2 Nb and 4 Si; H to 1 Nb", "NbH*": "Nb to 3 Nb and 3 Si; H to 2 Nb", "(Cp)*": "C to 1 Nb (×2); C to 1 Si"}, "along_the_path": {"before": {"eV_against_the_top_on_the_structures_mesh": -0.54, "parting_Nb1–C10_Å": 2.37, "bonded": "Nb to 3 Nb and 6 Si; C to 1 Si (×2); C to 1 Nb and 1 Si; C to 1 Nb; H to 1 Nb"}, "top": {"eV_against_the_top_on_the_structures_mesh": 0.0, "parting_Nb1–C10_Å": 2.38, "bonded": "Nb to 2 Nb and 5 Si; C to 1 Nb (×2); C to 1 Si; H to 1 Nb"}}, "at_the_top": {"bonds_to_the_slab_Å": {"Nb1–Si(s)": [2.44, 2.71, 2.77, 2.79, 2.81], "Nb1–Nb(s)": [2.82, 3.62], "C4–Nb(s)": [2.73], "C6–Nb(s)": [2.73], "C8–Si(s)": [1.99], "H12–Nb(s)": [1.91]}, "own_bonds_Å": {"Nb1–C2": 2.59, "C2–C4": 1.46, "C4–C6": 1.39, "C6–C8": 1.49, "Nb1–C10": 2.38, "C2–C10": 1.41, "C8–C10": 1.5, "Nb1–H12": 1.92}, "bader_charge_e": -0.24, "bader_charges_e": {"Nb1": 0.97, "C2": -0.14, "C4": -0.12, "C6": -0.14, "C8": -0.5, "C10": -0.2}, "work_function_eV": {"clean": 4.98, "with_it": 4.24}, "d_band_centre_of_the_bonded_atoms_when_clean_eV": 0.64, "largest_move_of_a_slab_atom_Å": 0.6, "wavenumbers_cm-1": "59 92 113 137 154 188 196 269 333 509 546 587 681 699 747 780 811 850 866 913 941 991 1043 1063 1167 1209 1245 1334 1349 1370 1436 3021 3080 3097 3117 3130", "structure_Å": "Nb1 0.00 0.00 0.61; C2 0.85 1.60 2.45; H3 1.65 0.98 2.86; C4 1.03 3.00 2.06; H5 1.98 3.53 2.09; C6 -0.22 3.57 1.89; H7 -0.43 4.63 1.77; C8 -1.28 2.53 2.08; H9 -2.18 2.80 2.63; C10 -0.52 1.31 2.52; H11 -0.96 0.55 3.16; H12 -1.86 -0.05 1.08; Si(s) -0.08 0.89 -1.66; Nb(s) -2.48 -0.19 -0.72; Nb(s) 0.77 3.32 -0.64; Si(s) 2.33 -1.11 -0.46; Si(s) -1.13 -2.39 -0.01; Si(s) 2.33 1.29 -0.15; Si(s) -1.67 2.21 0.16"}}, "notes_on_the_results": {"doubts": ["NbH* moves an atom of the slab by 1.43 Å, so it doesn't simply lie on the face as that was cut."]}, "run_times": ["a search for a fragment's poses with the learned potential PET-MAD (99 atoms): 1,203 s on 16 vCPUs (Intel Xeon).", "a search for a step's saddles with the learned potential PET-MAD (99 atoms): 3,742 s on 16 vCPUs (Intel Xeon).", "rev-vdW-DF2 search for a saddle and its ends in our DFT code, with the learned potential PET-MAD choosing the steps (99 atoms): 1,286 s on 16 vCPUs (AMD EPYC).", "rev-vdW-DF2 relaxation of a slab in our DFT code (87 atoms): 33 s on 16 vCPUs (AMD EPYC).", "rev-vdW-DF2 single point on a slab in our DFT code, with a search for lower electronic states, 3 runs (87 to 99 atoms): 16 to 438 s each on 16 vCPUs (AMD EPYC, Intel Xeon).", "r²SCAN+rVV10 single point on a slab in our DFT code, with a search for lower electronic states, 2 runs (87 to 99 atoms): 89 to 124 s each on 16 vCPUs (AMD EPYC).", "optB88-vdW single point on a slab in our DFT code, with a search for lower electronic states, 2 runs (87 to 99 atoms): 48 to 115 s each on 16 vCPUs (AMD EPYC, Intel Xeon).", "RPBE single point on a slab in our DFT code, with a search for lower electronic states, 2 runs (87 to 99 atoms): 24 to 45 s each on 16 vCPUs (AMD EPYC).", "searches for saddles and their ends with a learned potential, and not DFT (99 atoms): 45 s on one shared H100.", "rev-vdW-DF2 force constants of an adsorbate by finite differences in our DFT code, 2 runs (99 atoms): 511 to 1,177 s each on 16 vCPUs (AMD EPYC, Intel Xeon)."]}